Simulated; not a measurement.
{"material": "amorphous SiO₂/largely crystalline HfO₂ with an oxide layer of La, at 10.9×10¹⁴ cations/cm²", "family": "thinner and thicker dipole layers between amorphous silica and largely crystalline hafnia", "design": {"dopant": "La", "codopant": null, "share": 50, "cations": 12}, "added_cations_1e14_per_cm2": {"La": 10.88}, "method": "Learned potentials made this structure. NEP89 quenched the two films, and PET-MAD relaxed them, and then, with every mass set to 25 u, melted the middle of the stack at 5000 K, held it at 3200 K for 4.5 ps, cooled it to 1400 K in 9 ps and then to 100 K, and relaxed it. r²SCAN at 500 eV (PAW, Γ point, dipole correction) then relaxed it for up to 12 steps, towards 0.12 eV/Å. Atoms tagged 0 stayed where the potentials put them, and those tagged 2 moved as one body. The undoped stacks' and crystalline oxides' values were calculated beforehand in the DFT code, with the same PAW files. A threshold shift is the vacuum step of a blank, which is the same stack with a layer of HfO₂, less this stack's. The blank's layer has as many cations as this one. What HSE06 adds to the blank is taken from a blank with eight. No cell was tested for whether bonds still join the silica to the hafnia.", "check_against_measurements": "At this dose the method failed its check. With La, Al and Y, mean shifts from the blank were 0.37 V off, where predicting no shift gives 0.29, though the three came out in the measured order. From the stack with no layer, which wasn't the check's zero, they were 0.20 V off. The measured values were interpolated or scaled from other doses, and the other elements and quantities are unchecked at this one. Measured with La alone, in other stacks: −55 mV for each 10¹⁴/cm² (Suarez-Segovia et al., IEEE Electron Device Letters), and −0.35 V from a cap of unknown dose (Sato et al., VLSI Symposium 2008).", "limits": "There is no silicon channel, gate metal or fixed charge, and the layer was put at the interface by hand. The potentials have no explicit long-range electrostatics. PET-MAD's energies favour large dipoles more than r²SCAN's do, so it probably exaggerates differences between layers. The slab's free faces can set its gap. The melt's height is fixed by an assumed volume for each oxide, which the added thickness mostly repeats.", "note": "This is one small glass. Its step scatters from glass to glass by 0.6 to 1.2 V, depending on the layer, so only the mean of many is a prediction. A state's shares are as the DFT code divides it among the atoms, and another division would give other shares.", "zero_of_the_shifts": "The blank only adds HfO₂ to HfO₂, which should shift nothing, yet its vacuum step lies 0.41 ± 0.05 V from that of the stack with no layer, for an unknown cause. So the zero of these shifts is unsure by about that much, and those from the blank were mostly more negative than the measured ones.", "threshold_shift_of_all_cells_V": {"mean": -0.911, "standard_error": 0.063, "cells": 128, "mean_from_the_stack_with_no_layer": -0.501}, "r2SCAN": {"vacuum_step_hafnia_less_silica_eV": -1.318, "slab_gap_eV": 4.365, "highest_filled_state_shares": {"Si": 0.0, "O": 0.89, "Hf": 0.02, "La": 0.09}, "lowest_empty_state_shares": {"Si": 0.0, "O": 0.39, "Hf": 0.59, "La": 0.02}, "threshold_shift_V": -0.909, "largest_force_left_eV_per_angstrom": 0.202, "dopants": {"La": {"effective_coordination_number": 5.52, "oxygen_bond_angstrom": 2.423, "share_of_its_oxygens_on_Si": 0.44, "share_of_its_oxygens_on_Hf": 0.49}}, "Si_O_Si_bridges": 41, "oxygens_on_one_Si": 14, "O_O_bonds": 0}, "structure_from_the_learned_potentials": {"cell_angstrom": [10.5, 10.5, 31.0], "elements": "Si O O O O O O Si O Si O O Si O Si Si O O O O O O O Si O Si Si Si O Si O O Si O Si O O O Si Si O O O O O O Si Si O O O O O O Si Si O O O O O Si Si O O O O Si O Si O Si O Hf Hf O Hf Hf Hf O O Hf Hf O O Hf Hf O Hf O O O O O O O Hf O Hf Hf O O O Hf O O O O O O Hf O O Hf O O O Hf O O O Hf O O O Hf O Hf O O O O O O O Hf Hf O Hf Hf O O O O O O La O La La O La La O O La La La O O La O O O La O O O O O La O O La", "tags": "000101010101000101100110101010011100000101101001111000110010110010111110122221212221221211212122211112212211221111111222222112211121212112212111111111111111111111111111111111", "positions_angstrom": [[4.192, 7.309, 6.208], [10.113, 2.678, 6.884], [5.676, 0.878, 5.086], [7.305, 5.572, 17.091], [7.445, 2.252, 6.592], [5.56, 3.817, 16.25], [2.158, 2.069, 6.363], [3.991, 0.623, 14.847], [2.629, 6.923, 5.981], [2.685, 0.73, 12.008], [1.363, 6.406, 8.309], [2.125, 4.909, 10.283], [7.486, 5.762, 8.543], [6.693, 7.176, 8.43], [5.198, 10.013, 5.905], [8.548, 0.29, 9.754], [8.448, 8.192, 6.342], [7.701, 5.323, 10.072], [7.702, 9.066, 13.708], [10.499, 6.681, 5.941], [5.989, 3.708, 5.218], [3.979, 3.304, 9.898], [2.036, 7.192, 11.024], [3.377, 1.341, 7.158], [3.91, 7.813, 12.629], [1.363, 6.176, 6.681], [10.296, 10.282, 12.085], [5.959, 2.256, 5.969], [5.528, 9.698, 12.714], [1.162, 3.162, 7.044], [6.44, 9.789, 6.927], [9.243, 4.381, 12.054], [1.246, 6.219, 9.924], [10.01, 0.007, 10.512], [8.837, 1.728, 7.189], [5.156, 6.067, 5.849], [8.263, 9.516, 8.745], [6.666, 4.734, 7.589], [5.213, 7.354, 9.046], [8.878, 5.635, 11.156], [4.788, 8.552, 5.302], [7.953, 4.239, 14.966], [4.665, 5.878, 9.562], [4.737, 2.256, 7.069], [7.478, 0.497, 10.918], [1.644, 3.34, 8.6], [6.424, 5.077, 5.995], [4.563, 9.0, 11.667], [9.526, 0.786, 13.082], [5.824, 6.093, 14.959], [3.495, 10.126, 11.184], [8.926, 6.031, 7.859], [8.643, 1.626, 8.797], [3.774, 10.405, 6.575], [6.653, 4.899, 15.672], [8.788, 8.0, 13.242], [4.245, 7.67, 7.806], [7.83, 5.786, 5.494], [5.163, 8.365, 10.295], [1.404, 4.589, 6.358], [8.36, 6.84, 12.17], [2.879, 6.581, 12.337], [8.938, 6.659, 6.349], [8.978, 0.225, 6.577], [3.485, 1.271, 13.346], [2.813, 1.052, 8.656], [10.207, 6.179, 10.371], [2.614, 2.422, 9.558], [2.165, 1.924, 11.041], [3.756, 4.837, 10.393], [9.237, 7.212, 14.61], [8.029, 9.513, 7.134], [2.953, 5.3, 16.759], [9.56, 1.519, 25.487], [4.312, 9.352, 24.386], [0.813, 7.913, 25.91], [6.061, 1.517, 25.488], [9.43, 0.408, 21.786], [9.56, 6.768, 25.486], [2.402, 1.742, 20.466], [2.562, 8.235, 24.094], [7.81, 9.355, 24.389], [2.561, 6.765, 25.483], [0.978, 7.084, 22.062], [0.807, 5.472, 25.853], [0.811, 4.101, 24.384], [9.431, 5.599, 21.775], [7.806, 5.475, 25.859], [2.726, 0.23, 21.779], [9.438, 9.628, 20.172], [7.812, 2.667, 25.913], [9.192, 4.482, 20.046], [6.061, 2.987, 24.098], [0.855, 10.088, 16.869], [7.812, 7.916, 25.914], [4.31, 7.913, 25.912], [7.809, 4.105, 24.387], [9.091, 1.295, 15.95], [8.712, 7.022, 16.607], [6.033, 0.451, 21.771], [7.814, 4.304, 22.218], [2.561, 2.985, 24.092], [4.309, 2.664, 25.912], [7.768, 8.218, 20.705], [7.806, 0.226, 25.862], [9.549, 0.266, 23.902], [6.217, 7.095, 19.964], [4.298, 4.413, 22.294], [0.813, 2.663, 25.911], [2.556, 0.261, 23.901], [2.554, 5.768, 21.774], [5.974, 1.831, 20.237], [9.769, 1.956, 20.641], [4.266, 2.987, 20.638], [7.544, 8.694, 16.607], [6.326, 9.636, 20.198], [7.819, 9.552, 22.278], [0.811, 9.351, 24.385], [9.559, 8.24, 24.098], [6.056, 0.264, 23.902], [0.807, 0.222, 25.854], [4.311, 4.102, 24.385], [2.557, 5.511, 23.9], [1.566, 6.844, 19.434], [5.963, 4.358, 20.258], [6.061, 6.765, 25.486], [6.055, 5.514, 23.9], [5.914, 5.784, 21.708], [0.75, 4.476, 22.123], [2.943, 4.571, 20.18], [4.311, 0.222, 25.857], [0.793, 9.921, 22.147], [6.062, 8.238, 24.098], [4.37, 9.555, 22.098], [9.548, 5.515, 23.901], [7.822, 2.971, 20.495], [0.671, 8.225, 20.507], [9.56, 2.989, 24.098], [2.561, 1.516, 25.485], [4.526, 8.613, 19.748], [4.31, 5.471, 25.856], [7.642, 6.837, 22.141], [4.492, 10.25, 18.461], [4.13, 2.819, 18.569], [7.732, 1.569, 22.019], [9.918, 7.992, 17.788], [5.678, 8.472, 14.916], [0.643, 2.349, 17.832], [9.166, 10.224, 17.654], [1.684, 7.207, 17.212], [2.032, 6.041, 13.596], [10.239, 5.025, 13.976], [0.643, 1.05, 14.98], [9.444, 7.11, 20.407], [4.044, 7.511, 18.192], [2.431, 0.765, 18.125], [5.781, 1.579, 17.641], [0.856, 3.528, 19.772], [10.054, 8.742, 12.551], [3.895, 5.279, 11.97], [4.818, 5.34, 18.24], [0.999, 3.318, 14.806], [5.602, 0.758, 15.081], [3.219, 1.633, 15.883], [7.211, 0.831, 13.107], [3.571, 9.595, 15.079], [4.305, 1.574, 22.121], [1.342, 0.036, 12.588], [7.863, 2.345, 18.498], [4.158, 6.913, 21.375], [3.235, 4.08, 15.008], [10.254, 5.612, 16.495], [2.491, 9.395, 20.152], [9.251, 3.435, 16.968]]}, "structure_after_r2SCAN": {"cell_angstrom": [10.5, 10.5, 31.0], "elements": "Si O O O O O O Si O Si O O Si O Si Si O O O O O O O Si O Si Si Si O Si O O Si O Si O O O Si Si O O O O O O Si Si O O O O O O Si Si O O O O O Si Si O O O O Si O Si O Si O Hf Hf O Hf Hf Hf O O Hf Hf O O Hf Hf O Hf O O O O O O O Hf O Hf Hf O O O Hf O O O O O O Hf O O Hf O O O Hf O O O Hf O O O Hf O Hf O O O O O O O Hf Hf O Hf Hf O O O O O O La O La La O La La O O La La La O O La O O O La O O O O O La O O La", "tags": "000101010101000101100110101010011100000101101001111000110010110010111110122221212221221211212122211112212211221111111222222112211121212112212111111111111111111111111111111111", "positions_angstrom": [[4.192, 7.309, 6.208], [10.113, 2.678, 6.884], [5.676, 0.878, 5.086], [7.112, 5.738, 16.739], [7.445, 2.252, 6.592], [5.504, 3.886, 15.888], [2.158, 2.069, 6.363], [3.874, 0.635, 14.618], [2.629, 6.923, 5.981], [2.636, 0.68, 11.854], [1.363, 6.406, 8.309], [2.034, 4.956, 10.297], [7.486, 5.762, 8.543], [6.693, 7.176, 8.43], [5.198, 10.013, 5.905], [8.557, 0.283, 9.741], [8.448, 8.192, 6.342], [7.69, 5.365, 10.09], [7.636, 9.071, 13.697], [10.499, 6.681, 5.941], [5.989, 3.708, 5.218], [3.912, 3.331, 9.973], [2.026, 7.289, 10.943], [3.377, 1.341, 7.158], [3.929, 7.902, 12.529], [1.363, 6.176, 6.681], [10.308, 10.186, 11.952], [5.959, 2.256, 5.969], [5.503, 9.811, 12.643], [1.162, 3.162, 7.044], [6.44, 9.789, 6.927], [9.388, 4.385, 11.939], [1.198, 6.288, 9.914], [10.046, -0.098, 10.385], [8.837, 1.728, 7.189], [5.156, 6.067, 5.849], [8.263, 9.516, 8.745], [6.666, 4.734, 7.589], [5.213, 7.354, 9.046], [8.895, 5.66, 11.148], [4.788, 8.552, 5.302], [7.787, 4.481, 14.563], [4.615, 5.907, 9.611], [4.737, 2.256, 7.069], [7.504, 0.5, 10.903], [1.644, 3.34, 8.6], [6.424, 5.077, 5.995], [4.598, 9.082, 11.576], [9.546, 0.78, 12.836], [5.511, 6.175, 14.648], [3.507, 10.146, 11.005], [8.926, 6.031, 7.859], [8.643, 1.626, 8.797], [3.774, 10.405, 6.575], [6.491, 5.082, 15.312], [8.762, 8.029, 13.306], [4.245, 7.67, 7.806], [7.83, 5.786, 5.494], [5.239, 8.407, 10.251], [1.404, 4.589, 6.358], [8.411, 6.751, 12.321], [2.825, 6.742, 12.293], [8.938, 6.659, 6.349], [8.978, 0.225, 6.577], [3.446, 1.3, 13.13], [2.813, 1.052, 8.656], [10.156, 6.327, 10.345], [2.586, 2.42, 9.55], [2.033, 1.897, 10.976], [3.664, 4.88, 10.419], [9.25, 7.378, 14.745], [8.029, 9.513, 7.134], [2.803, 5.375, 16.285], [9.102, 1.6, 24.921], [3.854, 9.433, 23.82], [0.356, 7.994, 25.344], [5.603, 1.598, 24.921], [9.005, 0.441, 21.256], [9.102, 6.849, 24.92], [1.961, 1.821, 19.961], [2.104, 8.317, 23.527], [7.352, 9.436, 23.823], [2.104, 6.846, 24.917], [0.25, 7.115, 21.413], [0.35, 5.554, 25.286], [0.353, 4.183, 23.818], [9.023, 5.726, 21.17], [7.348, 5.556, 25.293], [2.255, 0.28, 21.225], [8.954, 9.705, 19.625], [7.354, 2.748, 25.347], [8.782, 4.514, 19.491], [5.604, 3.069, 23.532], [0.623, 10.234, 16.262], [7.354, 7.998, 25.347], [3.853, 7.995, 25.346], [7.352, 4.186, 23.821], [8.678, 1.468, 15.371], [8.713, 7.114, 16.748], [5.603, 0.521, 21.248], [7.394, 4.384, 21.684], [2.103, 3.066, 23.526], [3.851, 2.745, 25.345], [7.323, 8.3, 20.103], [7.348, 0.307, 25.296], [9.091, 0.347, 23.336], [5.735, 7.17, 19.446], [3.889, 4.482, 21.746], [0.356, 2.745, 25.345], [2.099, 0.342, 23.335], [2.019, 5.922, 21.099], [5.586, 1.944, 19.791], [9.39, 2.027, 20.199], [3.834, 3.061, 20.167], [7.472, 8.714, 16.689], [5.878, 9.713, 19.688], [7.374, 9.604, 21.72], [0.354, 9.433, 23.819], [9.102, 8.321, 23.532], [5.598, 0.346, 23.335], [0.35, 0.304, 25.288], [3.853, 4.184, 23.818], [2.1, 5.592, 23.334], [1.405, 6.808, 19.158], [5.571, 4.438, 19.754], [5.604, 6.846, 24.92], [5.597, 5.595, 23.334], [5.481, 5.859, 21.197], [0.318, 4.543, 21.542], [2.522, 4.595, 19.659], [3.854, 0.304, 25.291], [0.347, 9.956, 21.596], [5.604, 8.319, 23.532], [3.91, 9.608, 21.512], [9.091, 5.596, 23.334], [7.448, 3.015, 20.071], [0.193, 8.256, 19.749], [9.103, 3.07, 23.532], [2.103, 1.597, 24.918], [4.112, 8.67, 19.306], [3.853, 5.553, 25.29], [7.264, 6.918, 21.545], [4.103, 10.281, 18.014], [3.757, 2.877, 18.108], [7.32, 1.612, 21.548], [10.147, 8.239, 17.644], [5.556, 8.534, 14.818], [0.131, 2.26, 17.317], [8.997, 10.517, 17.224], [1.664, 7.317, 16.653], [1.941, 6.324, 13.564], [10.182, 5.214, 13.888], [0.489, 1.315, 14.625], [8.891, 7.104, 19.556], [3.727, 7.603, 17.659], [2.112, 0.832, 17.685], [5.446, 1.613, 17.3], [0.449, 3.587, 19.227], [10.009, 8.698, 12.519], [3.759, 5.337, 12.007], [4.59, 5.408, 17.79], [1.06, 3.52, 14.398], [5.476, 0.748, 14.93], [3.108, 1.699, 15.587], [7.257, 0.919, 13.112], [3.447, 9.613, 14.863], [3.854, 1.604, 21.599], [1.358, -0.1, 12.458], [7.568, 2.235, 18.099], [3.731, 6.988, 20.913], [3.256, 4.162, 14.537], [10.064, 5.582, 16.508], [2.012, 9.476, 19.565], [8.754, 3.51, 16.609]]}, "run_times": ["melt and quench of 2 cells with the learned potential PET-MAD, 64 runs (174 atoms): 2,395 to 6,739 s each on 4 vCPUs (AMD EPYC, Intel Xeon).", "r²SCAN relaxation, 128 runs (174 atoms): 139 to 1,175 s each on 16 vCPUs (AMD EPYC, Intel Xeon).", "HSE06 single point, 4 runs (174 atoms): 492 to 1,382 s each on 16 vCPUs (AMD EPYC, Intel Xeon)."]}